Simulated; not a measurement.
{"formula": "Ca2LaBi5", "space_group": "I4/mmm", "property": "orbital make-up of the electronic states", "method": {"name": "r²SCAN+rVV10, with Löwdin's projections of the states", "program": "our DFT code", "known_error": "In our tests on 61 crystals, our DFT code and VASP agreed within 0.05 eV on a centre and 1 point on a share nine times in ten, but another choice of orbitals often changes a share by 10 to 60% of itself, and typically moves a centre by 0.1 eV, or by 0.3 for an early metal's d and 0.7 for a metal's p."}, "notes": ["Our DFT code projects the states on free atoms' orbitals, made orthogonal by Löwdin's method, and our own script averages over energy, so counts and shares are approximate.", "A shell's centre is the mean energy of the middle 80% of its filled states, over all its element's atoms, and its marks are the means around their 10% and 90% points. Its count includes its share of the bonds, so a formally empty shell has one too.", "Energies are from the Fermi level, and states are counted down to −12 eV, or −17 for La 5d, Bi 6s and Bi 6p. A shell may have gaps between its marks, so its centre is a mean and needn't be a level. Weight in a distant band can pull a mark far out, and the centre too.", "Densities of states are of both spins, and are converged to about 5%, except beside narrow peaks and in dips. Those at the Fermi level are averaged over about 0.1 eV, so beside a steep edge they take in its tail.", "The rest of the states lies in shells that aren't named, such as most elements' outer s, or in no orbital, as between the atoms. Most metals' empty p shells aren't projected on, so their neighbours' counts and shares take in part of that weight.", "The empty d shell of Ca is projected on for the shares, and not for the counts.", "The d shells of Ca and La are wide enough to take in part of the neighbours' states, so their weight in the filled states and at the Fermi level can be too high.", "The f shell of La is empty in the free atom, so its count is mixed in from other states, and its weight in the filled states and at the Fermi level depends much on the projection.", "These states are calculated without spin–orbit coupling, which would split Bi 6p."], "structure": {"cell": {"a": 8.342, "c": 7.073}, "sites": [["Ca", "4c", 0, 0.5, 0], ["La", "2a", 0, 0, 0], ["Bi", "2b", 0, 0, 0.5], ["Bi", "8f", 0.25, 0.25, 0.25]], "relaxed_in": "r²SCAN+rVV10", "starting_structure": "a calculated one from the Alexandria database"}, "values": {"filled_shells": {"La 5d": {"electrons_per_atom": 2.1, "centre_eV": null, "lower_mark_eV": null, "upper_mark_eV": -0.4}, "La 4f": {"electrons_per_atom": 0.2, "centre_eV": -1.13, "lower_mark_eV": -4.0, "upper_mark_eV": -0.1}, "Bi 6s": {"electrons_per_atom": 1.8, "centre_eV": -10.71, "lower_mark_eV": -12.1, "upper_mark_eV": -7.4}, "Bi 6p": {"electrons_per_atom": 3.6, "centre_eV": -2.38, "lower_mark_eV": -4.6, "upper_mark_eV": -0.6}}, "states_at_the_fermi_level_per_eV_per_atom": 0.5, "mean_states_per_eV_per_atom_in_ranges_from_the_fermi_level": {"−1.5 to 0 eV": 0.6, "−0.3 to 0 eV": 0.53, "0 to 0.3 eV": 0.46, "0 to 1.5 eV": 0.45}, "shares_at_the_fermi_level_percent": {"Bi 6p": 67, "La 5d": 12, "Ca 3d": 9, "La 4f": 4, "Bi 6s": 3, "the rest": 3}, "states_at_the_fermi_level_per_eV_per_atom_of_its_element": {"Ca 3d": 0.19, "La 5d": 0.5, "La 4f": 0.18, "Bi 6s": 0.026, "Bi 6p": 0.53}}, "ground_state": {"method": "r²SCAN+rVV10", "program": "our DFT code", "energy_above_hull_meV_per_atom": 77, "magnetic_order": "none"}, "notes_on_the_results": {"notes": ["Part of La 5d lies far down, among the s bands, which pull its lower mark down to −9.2 eV, and can pull its centre too, which comes out at −2.66 eV, so neither is given as a value.", "Within 1.5 eV of the Fermi level the density of states, per eV and atom and averaged over about 0.1 eV, is highest (0.74) at −1.00 eV. Within 1.5 eV of the Fermi level it is lowest (0.28) at +0.95 eV."]}, "run_times": {"this_property": ["Our DFT code, r²SCAN+rVV10 single point with density of states, 2 runs (8 atoms, 7×7×7 k-mesh, 12×12×12 k-mesh for the density of states): 20 to 25 s each on 16 vCPUs (AMD EPYC).", "Of these, the runs added for the analysis of the shells (methods run: r²SCAN+rVV10) used 5.3 vCPU-minutes.", "Of these, the runs added for the analysis of the Fermi level (methods run: r²SCAN+rVV10) used 6.7 vCPU-minutes.", "A calculation may also rest on runs that weren't added for it."]}}